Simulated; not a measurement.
{"formula": "IrTe2", "space_group": "Pa-3", "property": "optical response and colour of a metal", "method": {"name": "r²SCAN", "program": "dft", "known_error": "In our tests on 21 metals, its reflectance near 633 nm missed the measured one by 4 percentage points in the median, but by 19 to 28 in copper, TiN and AuAl₂, and in an earlier test by 38 in VN."}, "notes": ["The spectrum is that of independent particles, without local fields or spin–orbit coupling. The free electrons' damping isn't calculated, but taken as 0.1 eV. The transitions between bands are smeared by 0.1 eV, and their lifetimes, which would smooth peaks and dips, are left out.", "A reflectance is a flat surface's at normal incidence, and the colour is that of its mirror reflection in daylight. They and ε are means over polarisations. The film is free-standing and has that mean ε, and the sunlight is AM1.5G. The sphere is far smaller than the wavelength, and a value for a range is a mean over photon energy.", "The lowest plasmon is taken as the first energy at which ε₁ rises through zero with an ε₂ under 2, or under 5 if that zero is sharp. The strongest peak of energy loss can lie far higher. Over 8 eV ε₁ often grazes zero, so the plasmon can be many eV wide, and another zero could have counted. Its energy hasn't been tested against measurement."], "caution": "The crystal's structure or ground state is in some doubt; see the notes after the results.", "structure": {"cell": {"a": 6.502}, "sites": [["Ir", "4a", 0, 0, 0], ["Te", "8c", 0.3663, 0.3663, 0.3663]], "relaxed_in": "r²SCAN", "starting_structure": "a calculated one from the Materials Project"}, "values": {"unscreened_plasma_energy_of_free_electrons_eV": 3.72, "lowest_plasmon_eV": 19.67, "interband_onset_eV": null, "reflectance_percent": {"450 nm": 47, "550 nm": 44, "633 nm": 38, "650 nm": 36}, "permittivity_at_633_nm": {"ε1": 14, "ε2": 7.9}, "interband_ε2": {"0.5 eV": 44, "0.75 eV": 21, "1 eV": 21, "1.25 eV": 14, "1.5 eV": 7.2, "2 eV": 8.3, "3 eV": 18, "5 eV": 6.9}, "colour_CIELAB": {"L*": 71, "a*": -3, "b*": -4, "C*": 5}, "sunlight_absorbed_by_an_opaque_piece_percent": 53, "daylight_through_a_10_nm_film_percent": 30, "absorption_of_a_small_sphere_in_water_um2_per_um3": {"400 to 700 nm": 7.3, "700 to 1350 nm": 9.2}, "mean_interband_ε2_from_800_to_2500_nm": 19}, "measured": ["Measured on IrTe2 (P-3m1): plasma energy 4.84 eV (roughly, in the basal plane, at 300 K, by optical reflectance, on a single crystal).", "Measured on IrTe2 (P-3m1): plasma energy 4.84 eV (single crystal, in the basal plane, 300 K, reflectance)."], "ground_state": {"method": "r²SCAN", "program": "dft", "energy_above_hull_meV_per_atom": 98, "magnetic_order": "none"}, "notes_on_the_results": {"notes": ["The mean ε₁ first rises through zero at 1.46 eV, but with an ε₂ of 8.7 that is too damped to count as a plasmon. The lowest zero that is sharp, or has little loss, is the plasmon at 19.67 eV.", "Up to 8 eV, the mean ε₂ of the transitions between bands has a local peak of 21 at 3.4 eV. It is already over 1 at 0.3 eV, the lowest energy that is looked at, so no onset is given. A clear window, in which it stays under 1 just above the plasmon, is looked for only where the plasmon lies under 5 eV.", "Between 0.5 and 5 eV, a small sphere of it in water absorbs with its most prominent peak at 1.50 eV, where its cross-section for each volume is 16 μm² per μm³ and ε is 0.87 + 7.6i. By 5 eV that cross-section has risen further, to 73. The sphere's plasmon needs ε₁ near −3.5 and a small ε₂.", "The remaining notes are on the crystal's structure and ground state.", "The crystal lies 98 meV per atom above another structure of this formula, one from the Materials Project in space group Pnma.", "Another structure of this formula, a measured one (COD 9009106) in space group P-3m1, lies 61 meV per atom below the crystal."]}, "run_times": {"this_property": ["r²SCAN single point with independent-particle optics (12 atoms, 250 k-points, 198 bands, k·p interpolation between the k-points): 64 s on 4 vCPUs (AMD EPYC)."]}}